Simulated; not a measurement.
{"molecule": "ZrCp(NH2)3", "what": "The cross section and rate for the ionisation of triamido(cyclopentadienyl)zirconium by electrons, with its polarisability, in the gas", "formula": "C5H11N3Zr", "ligands": {"Cp": "cyclopentadienyl", "NH2": "amido"}, "about": "Each species is calculated as one molecule in vacuum, in its lowest form found. Molecules are chosen to fill series, and some have never been made.", "series": ["The ions of MCp(NH2)3, in the gas", "The ions of Zr(NH2)3X, in the gas", "The ions of ZrCpX3, in the gas", "The ions of ZrCp(NH2)ₙ, in the gas"], "method": {"structure": "The lowest form found of the neutral, a singlet, from starts that the learned potential OrbMol-v2 proposed. It was relaxed in ωB97X-D3(BJ), in PySCF.", "cross_section": "The binary-encounter-Bethe (BEB) model of Kim and Rudd (Phys. Rev. A 50, 3954), a formula with no fitted constant, on the binding and kinetic energies of Hartree–Fock orbitals from PySCF 2.15.1. Those are in def2-TZVP. The level with the largest share (55%) of the orbital that ωB97X-D3(BJ)'s ion lacks is moved to ωB97M-V's vertical ionisation energy, as is any that lies above that, and the others keep Hartree–Fock's energies, which are often too deep. The rates depend strongly on those levels, so they're rougher than the peak. It's the total over all the ions that a collision gives, but leaves out excitation followed by autoionisation. Orbitals of like energies are listed together. Atoms beyond Ne have that basis uncontracted, and SBKJC core potentials, after Huo and Kim (Chem. Phys. Lett. 319, 576). Ionisation from those cores is left out.", "on_G₀W₀'s_levels": "The same sum, on ωB97X-D3(BJ)'s orbitals in that basis, with their binding energies from PySCF's G₀W₀ (density-fitted, by analytic continuation), and with no level moved. Each estimates a band of the photoelectron spectrum, without spin–orbit coupling, though beyond about 20 eV a real band often breaks up into satellites. Levels that DFT puts deeper than 40 eV only keep DFT's energies, and are marked so. A level's make-up is Löwdin's, in the free atoms' orbitals.", "dipole_and_polarisability": "ωB97M-V without its VV10 term, in PySCF, with all electrons in x2c-TZVPPall and diffuse functions. The polarisability is the electronic part alone, from the dipole in small static fields."}, "checks_against_measurements": ["On 1 measured peak cross section of a transition metal's compound, BEB on Hartree–Fock's levels is off by 0.30 Å² (2.0%), but that is too few to judge. BEB on G₀W₀'s levels is off by 9.7%.", "The rates, and the cross sections away from the peak, aren't checked.", "On 23 measured first photoelectron bands of transition metals' compounds (mostly closed shells), G₀W₀ is off by a mean of 0.25 eV (2.6%) and at most 0.7 eV, which passes the limit of 5% that was set beforehand. Their deeper levels aren't checked.", "On 16 measured polarisabilities (of hydrides, halides, three metallocenes and OsO4), ωB97M-V is off by a mean of 0.31 Å³ (3.6%), which passes the limit of 6% that was set beforehand, as do its trends. It had no case like this one, so this counts as unchecked."], "vertical_ionisation_energy_eV": {"ωB97M-V": 8.58, "PBE0-D3(BJ)": 8.17, "r²SCAN-D4": 7.94, "B2GP-PLYP-D3(BJ)": 8.53}, "Hartree–Fock_orbitals_[binding_eV,kinetic_eV,electrons]": [[9.1, 32.3, 2, "moved to the ionisation energy"], [9.3, 30.0, 2], [9.8, 38.9, 2], [10.0, 36.0, 2], [10.7, 35.7, 2], [13.4, 42.2, 4], [13.8, 42.6, 2], [14.6, 36.7, 4], [15.0, 27.2, 2], [15.2, 34.2, 4], [16.6, 34.6, 6], [19.5, 25.9, 2], [20.4, 35.7, 4], [26.4, 41.3, 4], [28.9, 50.1, 6], [32.0, 38.9, 2], [41.0, 40.3, 6], [68.2, 27.7, 2], [305.9, 435.9, 10], [421.7, 601.9, 6]], "BEB_cross_section_Å²": {"10 eV": 0.419, "12 eV": 1.78, "15 eV": 4.01, "20 eV": 8.72, "30 eV": 15.6, "50 eV": 21.3, "70 eV": 22.7, "100 eV": 22.2, "200 eV": 17.8, "500 eV": 10.5, "1000 eV": 6.37}, "its_peak": {"eV": 76, "Å²": 22.7}, "BEB_rate_coefficient_for_Maxwellian_electrons_m³_per_s": {"kT = 2 eV": {"value": 8.5e-16, "with_the_methods'_highest_and_lowest_ionisation_energies": [8.5e-16, 1e-15]}, "kT = 3 eV": {"value": 5.8e-15, "with_the_methods'_highest_and_lowest_ionisation_energies": [5.8e-15, 6.5e-15]}, "kT = 5 eV": {"value": 3.4e-14, "with_the_methods'_highest_and_lowest_ionisation_energies": [3.4e-14, 3.6e-14]}, "kT = 10 eV": {"value": 1.6e-13, "with_the_methods'_highest_and_lowest_ionisation_energies": [1.6e-13, 1.7e-13]}}, "on_G₀W₀'s_levels": {"G₀W₀_levels_[binding_eV,kinetic_eV,electrons,make-up]": [[8.7, 39.4, 4, "76% N 2p"], [9.1, 32.7, 4, "67% C 2p, 25% N 2p"], [9.6, 35.8, 2, "68% N 2p, 21% Zr 4d"], [11.9, 43.7, 4, "66% N 2p"], [12.3, 43.7, 2, "63% N 2p"], [13.2, 37.2, 4, "78% C 2p"], [13.4, 27.3, 2, "80% C 2p"], [13.8, 35.1, 4, "69% C 2p, 27% H 1s"], [15.4, 35.4, 6, "63% N 2p, 32% H 1s"], [17.6, 26.2, 2, "56% C 2p, 30% H 1s"], [18.0, 36.4, 4, "48% C 2p, 25% C 2s"], [22.5, 42.1, 4, "54% C 2s, 29% C 2p"], [24.9, 50.8, 6, "60% N 2s, 30% H 1s"], [27.0, 39.5, 2, "62% C 2s, 23% C 2p"], [36.0, 40.2, 6, "94% Zr 4p"], [59.9, 27.8, 2, "95% Zr 4s", "DFT's"], [279.8, 435.4, 10, "99% C 1s", "DFT's"], [390.6, 601.4, 6, "100% N 1s", "DFT's"]], "BEB_cross_section_Å²": {"10 eV": 0.793, "12 eV": 2.41, "15 eV": 5.59, "20 eV": 11.3, "30 eV": 19.0, "50 eV": 25.2, "70 eV": 26.4, "100 eV": 25.6, "200 eV": 20.2, "500 eV": 11.8, "1000 eV": 7.14}, "its_peak": {"eV": 72, "Å²": 26.4}, "BEB_rate_coefficient_for_Maxwellian_electrons_m³_per_s": {"kT = 2 eV": 1.2e-15, "kT = 3 eV": 7.9e-15, "kT = 5 eV": 4.4e-14, "kT = 10 eV": 2e-13}, "agreement": "Its first level, at 8.61 eV, is within 1% of ωB97M-V's vertical ionisation energy. Its peak is 16% above that on Hartree–Fock's levels, and its rate at kT = 3 eV is 36% above theirs."}, "in_ωB97M-V": {"dipole_moment_D": 0.27, "mean_polarisability_Å³": 18.1}, "atoms_in_ωB97X-D3(BJ)_Å": "Zr 0.000 0.000 0.000; C -0.438 2.120 1.234; C -0.771 1.077 2.136; C -1.924 0.416 1.638; C -2.299 1.043 0.428; C -1.380 2.093 0.173; H 0.401 2.810 1.331; H -0.228 0.821 3.047; H -2.420 -0.439 2.096; H -3.135 0.753 -0.209; H -1.389 2.757 -0.692; N 1.977 0.384 -0.421; H 2.756 0.197 0.197; H 2.313 0.919 -1.212; N 0.201 -1.767 1.034; H 0.767 -2.522 0.663; H -0.265 -2.097 1.866; N -0.720 -0.247 -1.911; H -0.246 -0.856 -2.568; H -1.579 0.072 -2.336", "run_times": ["ωB97X-D3(BJ) relaxations of a neutral species, with its vibrations, and its single points in four functionals and with spin–orbit coupling, and its ions at that structure, its Hartree–Fock orbitals and its dipole in small fields, in PySCF (20 atoms): 1,583 s on 8 vCPUs (AMD EPYC).", "ωB97X-D3(BJ) single points of a neutral and its cation, with the neutral's Hartree–Fock orbitals and G0W0 levels, in PySCF (20 atoms): 215 s on 8 vCPUs (AMD EPYC)."]}